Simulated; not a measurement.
{"formula": "Ba4SnTe5", "space_group": "I4", "property": "band gap under pressure", "method": {"name": "r²SCAN+rVV10, from cells of slightly less and more volume with the shape and atoms relaxed, at 0 K", "program": "dft", "known_error": "In our tests of r²SCAN on nine mostly stiff crystals without moments, the gap's dE/d ln V was on average 1.0 eV from the measured one and its dE/dP 7 meV per GPa, though a soft crystal's error per GPa can be many times that."}, "notes": ["The slopes leave out spin–orbit coupling, which can change them.", "The remaining notes are on the crystal's structure and ground state.", "The gap in r²SCAN+rVV10 is typically 20 to 30% too narrow, by our tests.", "With spin–orbit coupling a gap in r²SCAN+rVV10 is usually too narrow, so it needn't be nearer the real one than the gap without."], "values": {"gap_slope_with_pressure_meV_per_GPa": -76.5, "gap_slope_with_log_volume_eV": 2.42, "least_direct_gap_slope_with_log_volume_eV": 2.19, "hydrostatic_bulk_modulus_GPa": 31.7}, "structure": {"cell": {"a": 10.909, "c": 6.965}, "sites": [["Ba", "8c", 0.098, 0.2999, 0], ["Sn", "2a", 0, 0, 0.471], ["Te", "2a", 0, 0, 0.0463], ["Te", "8c", 0.0964, 0.2888, 0.4989]], "relaxed_in": "r²SCAN+rVV10", "starting_structure": "a calculated one from the Alexandria database"}, "ground_state": {"method": "r²SCAN+rVV10", "program": "dft", "energy_above_hull_meV_per_atom": 34, "band_gap_eV": 1.95, "band_gap_with_spin_orbit_eV": 1.77, "magnetic_order": "none"}, "notes_on_the_results": {"notes": ["With 2% less and more volume (steps of 0.02 in ln V), and the shape and atoms relaxed, the pressure changes by +0.66 and −0.60 GPa, which is a bulk modulus of 31.7 GPa. Each 1% of volume changes a by 0.32% and c by 0.36%.", "The r²SCAN+rVV10 gap changes by −49 meV when squeezed and by +48 meV when stretched, so dE/d ln V is 2.42 eV and dE/dP is −76.5 meV per GPa.", "The least direct gap changes by −44 meV when squeezed and by +43 meV when stretched, so its dE/d ln V is 2.19 eV and its dE/dP is −69.0 meV per GPa."]}, "run_times": {"this_property": ["r²SCAN+rVV10 relaxation in a fixed cell, 5 runs (10 atoms, 96 k-points): from 13 s (1 step) to 40 s (4 steps) on 16 vCPUs (Intel Xeon), summing to 2.5 min.", "r²SCAN+rVV10 single point with band energies, 3 runs (10 atoms, 32 k-points, bands at 34 k-points): 11 to 14 s each on 16 vCPUs (Intel Xeon), summing to 37 s.", "Together these used 49 vCPU-minutes."]}}